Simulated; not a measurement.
{"what": "The passage of one Pd atom through graphene with a single C vacancy, at 6% biaxial tension.", "series": ["Metals through graphene with a single C vacancy, at 6% biaxial tension (the metal changes)", "Pd through graphene with a single C vacancy, under biaxial tension (the strain changes)"], "method": "Plane-wave PAW DFT in our DFT code, with a smooth cutoff about 390 eV, Gaussian smearing of 0.05 eV, a dipole correction and a search for lower electronic states at each minimum and top. Structures, and every value that names no other method, are from r²SCAN+rVV10 on a shifted 2×2 k-mesh, at its own lattice constant. The values of HSE06+rVV10, rev-vdW-DF2, RPBE are single points at those structures, and not their own minima or saddles. HSE06's rVV10 has our DFT code's own fitted damping. RPBE has no dispersion. Each value under energies includes the change that r²SCAN+rVV10 gave on a shifted 4×4 k-mesh. The periodic cell is neutral, with one guest, and the sheet free-standing, with no substrate, metal film or field. Energies are static, with no zero-point or thermal terms, and with collinear spin and no spin–orbit coupling.", "search": "The learned potential PET-MAD-S 1.6 proposed the structures: it dropped the atom on up to ten spots of each face (or of one, where they're alike) and put it at 16 random places in the sheet, all within 2.3 Å of the defect's middle, and relaxed 6 ways through, of which 1 had its minima relaxed in DFT. The minima and tops given here were then relaxed in r²SCAN+rVV10, with every atom free and the cell fixed, the tops by a climbing elastic band. The atom was also dropped into the widest channel in r²SCAN+rVV10 itself. The path is the lowest over all those hops, which may be joined through copies by symmetry. Hops that looked far lower than the highest weren't climbed. No path was tried on which the atom stays behind in place of one of the sheet's, so a lower route may exist.", "lab_check": "The barriers are unchecked, as we found no measured one for a metal's passage through a known opening. Against related measurements, mostly on supported sheets or bulk crystals, r²SCAN+rVV10 missed two of our marks. Taking a top under the free atom's energy plus 0.3 eV as passable, it gave 4 of 5 reported outcomes (3 of them inferred with DFT's help), but not the only one that was blocked, Au at bilayer silica. For K on graphene it gave a binding 46% (0.46 eV) stronger, and a height just over 7% lower, than those on graphite, against marks of 25% and 7%. It met our marks on 6 bond lengths in graphene's holes (1.2% off on average; 4 are EXAFS fits of N-doped carbon powders) and on adatoms' sites and magnetism (5 of 6 right, but not Co's site).", "known_errors": "The search can miss a lower path or minimum. A second one, with other random starts and twice the effort, moved 5 of 58 random cases' barriers by over 0.1 eV: one down by 0.4 eV (53%), and four up by 8 to 14%. Another learned potential led DFT to a barrier over 0.1 eV lower in 2 of 27 (by 4 to 5%), and to such a deeper minimum in 1 of 28 (by 7% of its binding). Cells about twice as large moved 10 barriers by 0.05 eV on average (1.5% of their mean, but 45% of the smallest), and their binding energies by up to 7%, though the cases that depend most on the k-mesh weren't among them. In 4 cases VASP, on the same structures, differed by up to 0.02 eV in the barrier (at most 8%) and up to 0.13 eV in the binding energy (29% of that one).", "definitions": "A minimum counts if the guest has pulled none of the sheet's atoms from its place and lies within 3.1 Å of the defect's axis, or else only where no other was found. A landing is the lowest such one that an atom dropped from that side relaxed into, which can lie within the sheet, or at which the proposed paths stopped at over 0.5 Å from the middle on that side, if the way from there has the same top. A barrier is the path's top over that landing, so it leaves out the energy to get away again afterwards. The binding energy is the free atom's and the empty sheet's, less that of the deepest minimum that counts, which needn't lie on the path. A height is over the sheet's middle plane, as that lies about the atom. The solid metal is fcc Pd.", "empty_sheet": {"cell": "C71", "unstrained_lattice_constant_A": 2.455, "faces_are_alike": true, "widest_straight_channel_radius_to_the_nuclei_A": 1.75, "buckling_A": 0.0, "cell_moment_muB": {"r²SCAN+rVV10": 2.0, "HSE06+rVV10": 2.0, "rev-vdW-DF2": 2.0, "RPBE": 2.0}, "work_function_of_the_upper_face_eV": 4.76, "about": "This is the lowest form that was found from starts near the plain cut. One whose atoms have hopped to other sites could be lower.", "largest_move_as_the_opening_relaxed_A": 0.28}, "free_atom_moment_muB": {"r²SCAN+rVV10": 0.0, "HSE06+rVV10": 0.0, "rev-vdW-DF2": 0.0, "RPBE": 0.0}, "outcome": "In r²SCAN+rVV10 the opening holds the atom 4.7 eV more tightly than the perfect sheet does, so getting away costs more than passing.", "energies": {"barrier_from_above_eV": {"r²SCAN+rVV10": 1.17, "HSE06+rVV10": 1.26, "rev-vdW-DF2": 1.23, "RPBE": 1.37}, "binding_energy_eV": {"r²SCAN+rVV10": 6.6, "HSE06+rVV10": 6.15, "rev-vdW-DF2": 6.65, "RPBE": 5.66}, "top_over_the_free_atom_eV": {"r²SCAN+rVV10": -5.42, "HSE06+rVV10": -4.89, "rev-vdW-DF2": -5.41, "RPBE": -4.29}, "deepest_minimum_over_the_solid_metal_eV": {"r²SCAN+rVV10": -2.16}, "top_over_the_solid_metal_eV": {"r²SCAN+rVV10": -0.99}, "deepest_minimum_over_an_adatom_on_the_perfect_sheet_eV": {"r²SCAN+rVV10": -4.65, "HSE06+rVV10": -4.56, "rev-vdW-DF2": -4.96, "RPBE": -4.63}, "top_over_an_adatom_on_the_perfect_sheet_eV": {"r²SCAN+rVV10": -3.48, "HSE06+rVV10": -3.31, "rev-vdW-DF2": -3.73, "RPBE": -3.26}}, "agreement": {"barrier_from_above": "The 4 functionals span 0.20 eV (17% of r²SCAN+rVV10's value), and agree on the sign.", "binding_energy": "The 4 functionals span 0.99 eV (15% of r²SCAN+rVV10's value), and agree on the sign.", "top_over_the_free_atom": "The 4 functionals span 1.13 eV (21% of r²SCAN+rVV10's value), and agree on the sign."}, "rates": {"about": "log₁₀ of the passages a second of an atom at the upper landing, by Arrhenius's law with an assumed, and not calculated, attempt frequency of 10¹³ per second. It leaves out getting away on the far side, and the atom's leaving by easier ways.", "at_100_C": {"r²SCAN+rVV10": -2.8, "HSE06+rVV10": -4.0, "rev-vdW-DF2": -3.6, "RPBE": -5.5, "spread_in_decades": 2.7}, "at_400_C": {"r²SCAN+rVV10": 4.2, "HSE06+rVV10": 3.6, "rev-vdW-DF2": 3.8, "RPBE": 2.7, "spread_in_decades": 1.5}}, "landing_from_above": {"height_A": 0.87, "nearest_neighbours_A": {"C": [1.94, 1.94, 1.95]}, "guest_hirshfeld_moment_muB": 0.0, "guest_bader_charge_e": 0.45, "largest_move_of_a_sheet_atom_A": 0.09, "cell_moment_muB": {"r²SCAN+rVV10": 0.0, "HSE06+rVV10": 0.0, "rev-vdW-DF2": 0.0, "RPBE": 0.0}, "work_function_of_the_upper_face_eV": 4.44}, "top_of_the_path": {"height_A": 0.0, "nearest_neighbours_A": {"C": [1.87, 1.87, 1.87]}, "guest_hirshfeld_moment_muB": 0.0, "guest_bader_charge_e": 0.37, "largest_move_of_a_sheet_atom_A": 0.12, "cell_moment_muB": {"r²SCAN+rVV10": 0.0, "HSE06+rVV10": 0.0, "rev-vdW-DF2": 0.0, "RPBE": 0.0}, "work_function_of_the_upper_face_eV": 4.62, "energy_of_bending_the_sheet_alone_eV": 0.29}, "path": {"about": "From above to below, in r²SCAN+rVV10, without the finer mesh. Energies count from the landing from above, and the images' include the smearing's entropy.", "steps": [{"minimum_eV": 0.0, "height_A": 0.87, "nearest_neighbours_A": {"C": [1.94, 1.94, 1.95]}}, {"hop": "climbed", "top_eV": 1.17, "images_height_A": [0.87, 0.57, 0.0, -0.56, -0.87], "images_eV": [0.0, 0.27, 1.17, 0.29, 0.0], "images_cell_moment_muB": [0, 0, 0, 0, 0]}, {"minimum_eV": 0.0, "height_A": -0.87, "nearest_neighbours_A": {"C": [1.94, 1.94, 1.95]}}], "crosses_this_far_from_the_axis_A": 0.0}, "structures": {"about": "Cartesian positions in Å, from r²SCAN+rVV10, of the guest and of 24 of the sheet's atoms about its way.", "cell": [[15.612, 0.0, 0.0], [-7.806, 13.521, 0.0], [0.0, 0.0, 14.0]], "empty": ["C 1.52 -0.88 0.00", "C -1.30 2.32 0.00", "C 0.02 1.78 0.00", "C -1.31 3.82 0.00", "C 1.34 -2.29 0.00", "C 2.64 -3.04 0.00", "C 2.65 -0.02 0.00", "C 3.95 -0.77 0.00", "C 1.32 2.34 0.00", "C 2.62 1.53 0.00", "C 0.00 4.55 0.00", "C 1.32 3.83 0.00", "C 3.93 -2.27 0.00", "C 3.90 2.26 0.00", "C -3.96 -0.77 0.00", "C -3.94 -2.28 0.00", "C -2.65 -3.06 0.00", "C -2.66 -0.03 0.00", "C -1.53 -0.91 0.00", "C -3.90 2.25 0.00", "C -2.61 1.51 0.00", "C 0.00 -4.51 0.00", "C -1.36 -2.31 0.00", "C -0.01 -3.04 0.00"], "landing_from_above": ["Pd 0.00 0.00 0.90", "C 1.53 -0.88 0.09", "C -1.32 2.33 0.02", "C 0.00 1.77 0.09", "C -1.32 3.82 0.00", "C 1.36 -2.31 0.02", "C 2.65 -3.05 -0.01", "C 2.68 -0.02 0.02", "C 3.97 -0.77 -0.01", "C 1.32 2.33 0.02", "C 2.63 1.52 0.01", "C 0.00 4.55 -0.01", "C 1.32 3.82 -0.01", "C 3.94 -2.27 -0.01", "C 3.91 2.26 0.00", "C -3.97 -0.77 0.00", "C -3.94 -2.27 -0.01", "C -2.65 -3.05 0.00", "C -2.68 -0.02 0.02", "C -1.53 -0.88 0.09", "C -3.91 2.26 0.00", "C -2.63 1.52 0.01", "C 0.00 -4.52 0.00", "C -1.36 -2.31 0.02", "C 0.00 -3.04 0.01"], "top_of_the_path": ["Pd 0.00 0.00 0.00", "C 1.62 -0.94 0.00", "C -1.34 2.37 0.00", "C 0.00 1.87 0.00", "C -1.33 3.85 0.00", "C 1.38 -2.35 0.00", "C 2.67 -3.08 0.00", "C 2.72 -0.02 0.00", "C 4.00 -0.77 0.00", "C 1.34 2.37 0.00", "C 2.64 1.53 0.00", "C 0.00 4.57 0.00", "C 1.33 3.85 0.00", "C 3.96 -2.29 0.00", "C 3.92 2.26 0.00", "C -4.00 -0.77 0.00", "C -3.96 -2.29 0.00", "C -2.67 -3.08 0.00", "C -2.72 -0.02 0.00", "C -1.62 -0.94 0.00", "C -3.92 2.26 0.00", "C -2.64 1.53 0.00", "C 0.00 -4.53 0.00", "C -1.38 -2.35 0.00", "C 0.00 -3.05 0.00"]}, "run_times": ["relaxation with r²SCAN+rVV10 in our DFT code (2 atoms): 4 s on 8 vCPUs (AMD EPYC).", "starting structures, relaxed by the learned potential PET-MAD-S 1.6 (71 atoms): 57 s on 4 vCPUs (AMD EPYC).", "r²SCAN+rVV10 relaxations in our DFT code, with searches for lower electronic states, 17 runs (71 to 72 atoms): 136 to 431 s each on 16 vCPUs (AMD EPYC, Intel Xeon).", "a search for resting places and paths, by the learned potential PET-MAD-S 1.6 (72 atoms): 309 s on 8 vCPUs (AMD EPYC).", "r²SCAN+rVV10 climbing elastic band in our DFT code, with a search for lower electronic states at its top (72 atoms): 368 s on 16 vCPUs (Intel Xeon).", "single points in our DFT code, with searches for lower electronic states, by r²SCAN+rVV10, rev-vdW-DF2, RPBE, 4 runs (1 to 72 atoms): 144 to 1,766 s each on 16 vCPUs (AMD EPYC, Intel Xeon).", "HSE06+rVV10 single point in our DFT code, started from r²SCAN+rVV10's, with searches for lower electronic states, 2 runs (72 atoms): 29 to 46 s each on one H100.", "single points in our DFT code, with searches for lower electronic states, by r²SCAN+rVV10 (71 atoms): 199 s on 16 vCPUs (Intel Xeon).", "HSE06+rVV10 single point in our DFT code, started from r²SCAN+rVV10's, with searches for lower electronic states, 2 runs (1 to 71 atoms): 21 to 25 s each on one H200.", "r²SCAN+rVV10 relaxation of the solid metal in our DFT code (1 atoms): 17 s on 8 vCPUs (AMD EPYC)."]}